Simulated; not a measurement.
{"formula": "InGa2Te3", "space_group": "C2/m", "property": "point defect", "of": {"defect": "Br on Te's site", "site": ["Te", "4i", 0.4665, 0, 0.6842]}, "method": {"name": "HSE06 supercell at one k-point, with the atoms held where r²SCAN+rVV10 left them after a search in PBEsol, and corrected for its size", "program": "VASP 6.6.1, with our DFT code for the band gap and the permittivities, and pydefect 0.10.1 for the correction"}, "notes": ["Charges from +1 to −1 were calculated, in a supercell of 48 atoms whose images lie 10.9 Å apart. There, at one mean-value k-point, away from Γ, VASP relaxed 14 defect structures with PBEsol, and then, with r²SCAN+rVV10, the best at each charge that the defect held. A relaxation stops, often at its first step in the second functional, once it is predicted to gain under 4 meV more in the first or 8 meV in the second, and that gain is counted. One that runs out of steps may have up to 50 meV left. The size correction (after Kumagai and Oba) uses a static permittivity of 8.2 to 12.7 by axis. Of three sites it is on the one that is lowest at a charge of +1, by 0.20 and 0.28 eV in PBEsol. Its other charges were started only there, and on another site its levels may differ.", "Only the nearest neighbours are listed, so longer bonds may be left out.", "The remaining notes are on the crystal's structure and ground state.", "The gap in r²SCAN+rVV10 is typically 20 to 30% too narrow, by our tests."], "structure": {"cell": {"a": 17.896, "b": 4.152, "c": 10.808, "beta": 105.94}, "sites": [["In", "4i", 0.1398, 0, 0.4216], ["Ga", "4i", 0.243, 0, 0.2928], ["Ga", "4i", 0.4387, 0, 0.9159], ["Te", "4i", 0.1509, 0, 0.0534], ["Te", "4i", 0.1604, 0, 0.6903], ["Te", "4i", 0.4665, 0, 0.6842]], "relaxed_in": "r²SCAN+rVV10", "starting_structure": "a calculated one, made by putting other elements into a structure from the Materials Project or the Crystallography Open Database and relaxing it with the learned potential PET-OMat"}, "values": {"host_band_gap_eV": 1.61, "stable_charges": [1, -1], "transition_levels": [{"charges": "+1/-1", "above_valence_band_eV": 1.06, "below_conduction_band_eV": 0.56}]}, "ground_state": {"method": "r²SCAN+rVV10", "program": "our DFT code", "energy_above_hull_meV_per_atom": 18, "magnetic_order": "none"}, "notes_on_the_results": {"notes": ["VASP then ran HSE06 on three of the defect's structures and on the perfect cell, with the atoms held. Those are the states that were stable in r²SCAN or might become so, and the hybrid hasn't tested any other charge. The valence-band top is the perfect cell's highest level, moved by r²SCAN's step from its k-point to the true top, and the gap of 1.6 eV is HSE06's by our DFT code. These values leave out spin–orbit coupling, which narrows the ground state's gap by 0.06 eV.", "As the Fermi level rises through the gap, the defect's charge goes from +1 to −1. (+1/−1) lies 1.06 eV above the valence-band top and 0.56 eV below the conduction-band bottom. It takes more than one electron at once (negative U), and there the charge 0 lies 0.27 eV higher.", "Counting from the valence-band top, the study from r²SCAN+rVV10's energies, in the same gap, has (+1/−1) at 0.92 eV.", "At a charge of +1, it has 1 Ga at 2.67 Å and 2 In at 2.87 Å, where Te had 1 Ga at 2.68 Å and 2 In at 2.84 Å, and lies 0.4 Å off the site. At a charge of −1, it has 1 Ga at 2.47 Å, where Te had 1 Ga at 2.68 Å and 2 In at 2.84 Å (of which 2 In are now 3.17 to 3.21 Å away), and lies 1.1 Å off the site."], "on_the_method": {"known_error": "Twenty donors' levels were 0.13 eV from measured ones on average, but the eight deeper than 0.1 eV were 0.3 off and the worst 1.2."}}, "run_times": {"this_property": ["Our DFT code, r²SCAN single point, 2 runs (12 atoms): 10 s (24 k-points) and 35 s (120 k-points) on 4 vCPUs (Intel Xeon).", "Our DFT code, r²SCAN single point with band energies, 4 runs (12 atoms, 24 k-points): from 15 s (bands at 12 k-points) to 30 s (bands at 41 k-points) on 4 vCPUs (Intel Xeon), summing to 86 s.", "Our DFT code, HSE06 single point with band energies (12 atoms, 60 k-points, bands at 6 k-points): 4.6 min on 32 vCPUs (Intel Xeon).", "Our DFT code, r²SCAN single point with band energies (12 atoms, 60 k-points, bands at 4 k-points): 15 s on 4 vCPUs (Intel Xeon 6975P-C).", "Our DFT code, r²SCAN DFPT Γ-point phonons, permittivity and Born charges with their ground state (12 atoms, 60 k-points, further k-points of its own for the field's response): 2.4 min on 16 vCPUs (AMD EPYC).", "pydefect, finite-size charge corrections, 15 runs: 2 to 3 s each on 4 vCPUs, summing to 31 s.", "Its runs, timed or not, include those on the perfect crystal, and the semilocal search for the defect's structures."]}}